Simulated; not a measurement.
{"formula": "Hf4AlP", "space_group": "P4/mcc", "property": "plasma frequency and Fermi velocity", "method": {"name": "r²SCAN", "program": "The DFT code and BoltzTraP2 26.3.1", "known_error": "In our tests on 28 metals, its plasma frequencies missed the measured ones by 13% in the median and were mostly too high, most of all in the magnets Fe and FeSn, at 1.7 and 2.6 times the measured."}, "notes": ["BoltzTraP2 interpolated the bands from 1504 irreducible k-points. The sums over the Fermi surface are at 300 K, without spin–orbit coupling. The plasma frequency is Drude's, unscreened. All electrons are taken to have one mean free path λ, which isn't calculated. Correlations that make electrons heavier are left out."], "structure": {"cell": {"a": 6.553, "c": 5.263}, "sites": [["Hf", "8m", 0.1632, 0.3523, 0], ["Al", "2a", 0, 0, 0.25], ["P", "2c", 0.5, 0.5, 0.25]], "relaxed_in": "r²SCAN", "starting_structure": "a calculated one from the Alexandria database"}, "values": {"plasma_frequency_eV": 3.21, "rms_fermi_velocity_1e5_m_per_s": 4.28, "resistivity_times_mean_free_path_1e-16_ohm_m2": 23.1, "lowest_plasma_frequency_eV": 2.52, "highest_plasma_frequency_eV": 4.27, "resistivity_times_mean_free_path_along_best_axis_1e-16_ohm_m2": 14.6, "resistivity_times_mean_free_path_along_worst_axis_1e-16_ohm_m2": 32.5}, "ground_state": {"method": "r²SCAN", "program": "dft", "energy_above_hull_meV_per_atom": 28, "magnetic_order": "none"}, "notes_on_the_results": {"notes": ["The plasma frequency is 2.52 eV in the ab plane and 4.27 along c, with a root mean square of 3.21. On their own k-mesh, these sums have 0.40 states per eV and atom at the Fermi level.", "The resistivity times λ is 32.5 × 10⁻¹⁶ Ω m² in the ab plane and 14.6 along c, with a harmonic mean of 23.1."]}, "run_times": {"this_property": ["r²SCAN single point with band energies (12 atoms, 180 k-points, bands at 42 k-points): 42 s on 4 vCPUs (Intel Xeon).", "r²SCAN single point with band energies, 8 runs (12 atoms, 180 k-points): from 17 s (bands at 320 k-points) to 86 s (bands at 1,504 k-points) on 16 vCPUs (Intel Xeon), summing to 4.5 min.", "BoltzTraP2, band interpolation and Boltzmann transport, 5 runs (12 atoms, 10 bands): from 4 s (42 irreducible k-points) to 20 s (1,504 irreducible k-points) on 4 vCPUs (Intel Xeon), summing to 40 s.", "Together these used 78 vCPU-minutes."]}}